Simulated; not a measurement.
{"formula": "La3SnS6", "space_group": "Cmc2_1", "property": "relaxed structure and formation energy", "method": {"name": "r²SCAN+rVV10", "program": "dft", "known_error": "On compounds with a large volume per atom in our tests, it missed measured formation enthalpies by 0.06 eV per atom and volumes by 1.7% on average. Its competing phases and elements may have used one too. Put on one zero, their energies agreed within 0.13 meV per atom in nine of ten, but about one magnetic run in fifty ended in another state."}, "notes": ["A learned potential took the relaxation's first steps, and DFT finished it. No distortion of lower symmetry was looked for, except any that an order of spins or orbitals brings, so the crystal may be unstable against one.", "The values with spin–orbit coupling rest on a further run, with no atom moved. All the others leave it out.", "The hull is built from a list of measured and predicted phases of these elements, in the same method. Most of those were relaxed by a learned potential and then loosely by DFT, which in a few left the potential's cell as it was.", "A label such as La1 counts that element's sites, in the structure's order.", "The formation energy is relative to double hcp La, grey Sn and orthorhombic S₈.", "Our list of phases has no other structure of this formula, so none was compared."], "caution": "Some of these results are doubtful; see the notes after them.", "structure": {"cell": {"a": 11.147, "b": 13.753, "c": 6.921}, "sites": [["La", "4a", 0, 0.1007, 0], ["La", "8b", 0.1879, 0.3964, 0.0921], ["Sn", "4a", 0, 0.3336, 0.6041], ["S", "4a", 0, 0.2689, 0.2576], ["S", "4a", 0, 0.4905, 0.8484], ["S", "8b", 0.1602, 0.2438, 0.7861], ["S", "8b", 0.1627, 0.0256, 0.295]], "relaxed_in": "r²SCAN+rVV10", "before_relaxation": {"source": "a calculated one from the Alexandria database", "space_group": "Cmc2_1", "cell": {"a": 11.202, "b": 13.853, "c": 6.964}, "sites": [["La", "4a", 0, 0.1008, 0], ["La", "8b", 0.1885, 0.3966, 0.0875], ["Sn", "4a", 0, 0.3326, 0.6036], ["S", "4a", 0, 0.2711, 0.2504], ["S", "4a", 0, 0.49, 0.8465], ["S", "8b", 0.1608, 0.2427, 0.7865], ["S", "8b", 0.1623, 0.0237, 0.2932]]}}, "values": {"formation_energy_eV_per_atom": -1.975, "energy_above_hull_meV_per_atom": 76, "cohesive_energy_eV_per_atom": 5.44, "band_gap_eV": 0.0, "states_at_fermi_level_per_eV_per_atom": 0.13, "unenhanced_sommerfeld_coefficient_mJ_per_K2_per_mol_of_atoms": 0.3, "density_g_per_cm3": 4.56, "volume_Å3_per_atom": 26.52, "magnetic_order": "none", "formation_energy_with_spin_orbit_eV_per_atom": -1.974, "band_gap_with_spin_orbit_eV": 0.0, "states_at_fermi_level_with_spin_orbit_per_eV_per_atom": 0.12, "dimensions_of_bonding": 3, "is_polar": true, "nearest_neighbours_Å": {"Sn–S": 2.51, "La–S": 2.81}, "neighbours": {"La1 and La2": "7 S at 2.81 to 3.15 Å", "Sn": "5 S at 2.51 to 3.00 Å", "S1 and S3": "1 Sn at 2.51 to 2.56 Å and 3 La at 2.90 to 3.04 Å", "S2": "2 Sn at 2.74 and 3.00 Å and 4 La (2 at 2.98 and 2 at 3.15 Å)", "S4": "4 La at 2.81 to 2.92 Å"}, "lowest_mixture_of_other_formulas": [{"formula": "La2S3", "space_group": "Pnma", "share_of_atoms": 0.5, "formation_energy_eV_per_atom": -2.538, "structure_is_from": "the Materials Project"}, {"formula": "La2SnS5", "space_group": "Pbam", "share_of_atoms": 0.4, "formation_energy_eV_per_atom": -1.824, "structure_is_from": "the Materials Project"}, {"formula": "SnS", "space_group": "Pnma", "share_of_atoms": 0.1, "formation_energy_eV_per_atom": -0.522, "structure_is_from": "the Materials Project"}], "energy_above_that_mixture_meV_per_atom": 76}, "notes_on_the_results": {"notes": ["The states at the Fermi level are averaged over about 0.1 eV. Its bands overlap so little that this average may be what gives it most of them, so they and the Sommerfeld coefficient are only rough.", "Through its 7 S, La1 shares edges with 8 La and 1 Sn, and corners with 2 La and 1 Sn. Through its 7 S, La2 shares a face with 1 La, edges with 5 La and 3 Sn, and corners with 5 La and 1 Sn. Through its 5 S, Sn shares edges with 7 La, and corners with 3 La and 2 Sn (Sn–S–Sn 178°).", "The relaxed crystal is itself among the listed phases, one from Alexandria.", "No lower state came from starting with parallel spins.", "It has no gap, as the valence and conduction bands overlap, by at least 0.04 eV.", "With spin–orbit coupling it has no gap, as the valence and conduction bands overlap by at least 0.04 eV. Without it there is none, as they overlap by at least 0.04 eV. The two overlaps come from different k-points, so a change in them needn't all be the coupling's.", "Its bands, in r²SCAN+rVV10, touch or overlap only slightly, and that functional can close a real gap."]}, "run_times": {"relaxation_and_ground_state": ["The learned potential PET-MAD, first guess at the structure, which DFT may not use (20 atoms): 16 s on 4 vCPUs (Intel Xeon).", "r²SCAN+rVV10 single point, 5 runs (20 atoms): from 33 s (16 k-points, spin-polarised) to 1.7 min (75 k-points, spin-polarised, light settings) on 4 vCPUs (Intel Xeon), summing to 5.4 min.", "r²SCAN+rVV10 relaxation (20 atoms, 90 k-points, 7 steps): 2.8 min on 4 vCPUs (Intel Xeon Platinum 8259CL).", "r²SCAN+rVV10 single point with band energies (20 atoms, 90 k-points, bands at 86 k-points): 4 s on one H100 GPU.", "r²SCAN+rVV10 single point with band energies (20 atoms, 90 k-points, bands at 24 k-points): 83 s on 4 vCPUs (Intel Xeon 6975P-C).", "r²SCAN+rVV10 single point with density of states (20 atoms, 54 k-points, 432-point k-mesh for the density of states): 86 s on 4 vCPUs (AMD EPYC 9R45).", "r²SCAN+rVV10+SOC single point with density of states (20 atoms, 54 k-points, 432-point k-mesh for the density of states): 3.7 min on 16 vCPUs (Intel Xeon).", "r²SCAN+rVV10+SOC single point with band energies (20 atoms, 54 k-points, bands at 11 k-points): 4 s on one H100 GPU.", "Together these used 1.7 vCPU-hours and 9 s of an H100."]}}